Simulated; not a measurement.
{"formula": "AgGaTeSe", "space_group": "I2_12_12_1", "property": "phonon spectrum", "method": {"name": "harmonic phonons by finite displacements in r²SCAN+rVV10", "program": "The DFT code for the forces and phonopy 4.13 for the dynamical matrices, with our own scripts for the force constants, their interpolation and the sums", "known_error": "In our tests of r²SCAN on insulators without moments, the highest optical frequency at Γ, without any longitudinal shift, was typically 1.3% from the measured one (91 crystals) and the entropy at 298 K 1.2% (62), with nine in ten within about 6 and 4%, but one soft polar mode was 30% too low. Those tests had phonopy's usual interpolation, and not this one, which hasn't been tested against measurement. It's least sure for the softest sound waves, which it can make too stiff or too soft, and so for the displacements, above all in layers, chains or molecules."}, "notes": ["The force constants are from frozen waves at 5 distinct wavevectors, on a superlattice that is at least 12 Å across. One further wave was calculated apart, and the interpolation doesn't use it.", "The LO–TO splitting is from Born charges and ε∞ found by perturbation theory with r²SCAN.", "The optical frequencies at Γ are without the shift of the longitudinal modes.", "The sums over the modes are given whether or not the crystal survives to each temperature, and leave out anharmonicity and thermal expansion.", "An instability between the calculated wavevectors could be missed, as could a weak one to a uniform strain.", "The Debye temperature is that of a Debye spectrum with the same mean frequency, and can lie far from the usual one, which rests on the sound waves.", "Wavevectors q are in the reciprocal axes of the conventional cell.", "The values leave out spin–orbit coupling.", "The remaining notes are on the crystal's structure and ground state.", "r²SCAN+rVV10 puts Cu's and Ag's filled d levels too high, so such a compound's gap is typically 0.6 to 1.1 eV too narrow, and can close.", "With spin–orbit coupling a gap in r²SCAN+rVV10 is usually too narrow, so it needn't be nearer the real one than the gap without."], "structure": {"cell": {"a": 6.056, "b": 6.284, "c": 11.436}, "sites": [["Ag", "4c", 0, 0.25, 0.1086], ["Ga", "4c", 0, 0.25, 0.6192], ["Te", "4a", 0.7381, 0, 0.25], ["Se", "4b", 0.25, 0.9623, 0]], "relaxed_in": "r²SCAN+rVV10", "starting_structure": "a calculated one from the Materials Project"}, "values": {"has_imaginary_modes": false, "highest_frequency_cm-1": 248, "optical_frequencies_at_gamma_cm-1": [16, 25, 53, 55, 70, 74, 115, 126, 133, 135, 141, 144, 151, 160, 169, 211, 217, 220, 224, 229, 230], "highest_longitudinal_frequency_at_gamma_cm-1": 248, "frequencies_at_zone_boundary_cm-1": {"q = (0, 0, 1)": [19, 26, 39, 41, 43, 47, 54, 60, 93, 99, 119, 131, 137, 138, 142, 149, 161, 171, 208, 221, 228, 229, 240, 242], "q = (0, 1/2, 1/2)": [25, 32, 37, 43, 52, 58, 61, 70, 95, 98, 117, 117, 129, 138, 141, 154, 166, 169, 216, 218, 219, 226, 233, 243], "q = (1/2, 1/2, 0)": [27, 28, 34, 34, 41, 41, 64, 65, 104, 104, 122, 126, 137, 137, 145, 147, 165, 171, 212, 217, 225, 230, 232, 236], "q = (1/2, 0, 1/2)": [28, 32, 36, 41, 52, 58, 68, 68, 92, 98, 116, 120, 127, 141, 149, 149, 160, 173, 212, 215, 222, 227, 238, 239]}, "dispersion_cm-1": {"(ζ, 0, 0)": {"ζ = 0": [0, 0, 0, 16, 25, 53, 55, 70, 75, 117, 126, 133, 135, 141, 144, 154, 160, 169, 211, 218, 220, 224, 230, 248], "ζ = 1/4*": [21, 24, 27, 29, 42, 55, 59, 70, 72, 115, 116, 130, 130, 143, 148, 150, 161, 170, 212, 219, 220, 221, 234, 246], "ζ = 1/2*": [31, 33, 34, 40, 55, 57, 60, 71, 89, 103, 112, 122, 127, 142, 149, 149, 159, 174, 212, 214, 223, 226, 236, 242], "ζ = 3/4*": [28, 30, 39, 40, 48, 52, 56, 65, 97, 102, 114, 124, 131, 138, 147, 149, 158, 174, 209, 217, 229, 232, 234, 240], "ζ = 1": [19, 26, 39, 41, 43, 47, 54, 60, 93, 99, 119, 131, 137, 138, 142, 149, 161, 171, 208, 221, 228, 229, 240, 242]}, "(0, ζ, 0)": {"ζ = 0": [0, 0, 0, 16, 25, 53, 55, 70, 74, 115, 128, 133, 135, 142, 144, 151, 160, 169, 217, 218, 220, 224, 229, 243], "ζ = 1/4*": [20, 22, 24, 34, 45, 53, 56, 67, 74, 112, 124, 128, 134, 138, 142, 157, 164, 166, 217, 218, 219, 222, 231, 243], "ζ = 1/2*": [30, 31, 34, 43, 54, 57, 58, 71, 86, 106, 117, 118, 129, 139, 141, 154, 166, 170, 216, 217, 222, 224, 233, 242], "ζ = 3/4*": [26, 33, 38, 44, 45, 48, 60, 64, 99, 101, 117, 120, 134, 139, 140, 148, 165, 173, 212, 218, 225, 229, 235, 242], "ζ = 1": [19, 26, 39, 41, 43, 47, 54, 60, 93, 99, 119, 131, 137, 138, 142, 149, 161, 171, 208, 221, 228, 229, 240, 242]}, "(0, 0, ζ)": {"ζ = 0": [0, 0, 0, 16, 25, 53, 55, 70, 74, 115, 126, 133, 136, 141, 149, 151, 160, 170, 211, 217, 220, 229, 230, 242], "ζ = 1/4": [11, 12, 20, 23, 26, 52, 54, 68, 73, 116, 127, 131, 137, 140, 148, 151, 159, 170, 211, 219, 220, 229, 232, 242], "ζ = 1/2*": [17, 20, 28, 30, 39, 52, 58, 63, 69, 117, 125, 129, 137, 139, 145, 150, 159, 171, 209, 220, 223, 229, 236, 241], "ζ = 3/4*": [19, 25, 36, 38, 40, 49, 58, 63, 76, 113, 118, 131, 138, 138, 142, 149, 161, 171, 208, 221, 226, 229, 240, 240], "ζ = 1": [19, 26, 39, 41, 43, 47, 54, 60, 93, 99, 119, 131, 137, 138, 142, 149, 161, 171, 208, 221, 228, 229, 240, 242]}}, "density_of_states": {"bin_width_cm-1": 20, "percent_of_modes": [1, 15, 10, 9, 2, 9, 12, 10, 7, 0, 9, 14, 2]}, "mean_frequency_cm-1": 127, "mean_frequency_by_element_cm-1": {"Ag": 76, "Ga": 167, "Te": 116, "Se": 148}, "debye_temperature_of_the_mean_frequency_K": 243, "widest_gap_cm-1": 33, "branch_groups": [{"branches": 18, "range_cm-1": [0, 175], "kinetic_energy_percent": {"Ag": 33, "Te": 29, "Se": 24, "Ga": 14}}, {"branches": 6, "range_cm-1": [208, 248], "kinetic_energy_percent": {"Ga": 59, "Se": 28, "Te": 13}}], "zero_point_energy_meV_per_atom": 23.6, "vibrational_free_energy_meV_per_atom": {"50 K": 22, "100 K": 14, "200 K": -14, "298 K": -53, "600 K": -217, "1000 K": -495}, "vibrational_entropy_J_per_K_mol_atoms": {"50 K": 8.8, "100 K": 19.2, "200 K": 33.7, "298 K": 43.1, "600 K": 60.1, "1000 K": 72.8}, "isochoric_heat_capacity_J_per_K_mol_atoms": {"50 K": 11.2, "100 K": 18.5, "200 K": 22.9, "298 K": 24.0, "600 K": 24.7, "1000 K": 24.9}, "isochoric_specific_heat_at_298_K_J_per_g_K": 0.25, "mean_on_site_force_constant_N_per_m": {"Ag": 50, "Ga": 138, "Te": 129, "Se": 122}, "rms_displacement_along_one_axis_at_298_K_Å": {"Ag": 0.188, "Ga": 0.121, "Te": 0.128, "Se": 0.131}, "rms_displacement_along_one_axis_at_0_K_Å": {"Ag": 0.056, "Ga": 0.046, "Te": 0.042, "Se": 0.046}, "rms_displacement_by_axis_at_298_K_Å": {"Ag": {"a": 0.205, "b": 0.174, "c": 0.184}, "Ga": {"a": 0.123, "b": 0.123, "c": 0.117}, "Te": {"a": 0.121, "b": 0.129, "c": 0.135}, "Se": {"a": 0.127, "b": 0.124, "c": 0.141}}}, "ground_state": {"method": "r²SCAN+rVV10", "program": "dft", "energy_above_hull_meV_per_atom": 15, "magnetic_order": "none"}, "notes_on_the_results": {"notes": ["For the interpolation, each force constant, apart from the dipoles' part, which is summed by Ewald's method, is shared among its pair's periodic images, with weights that fall as the seventh power of their distance, and the shares are then adjusted to meet Born and Huang's conditions of rotational invariance and zero stress. That leaves the modes at the superlattice's own wavevectors as they were calculated.", "Calculated apart, the lowest mode is 11 cm⁻¹ at q = (0, 0, 1/4), where the interpolation gives 11.", "The zone's boundary is listed only where a wave doubles the cell. The softest mode there has 66% of its kinetic energy on Ag, 20% on Se and 13% on Te. Ag moves furthest.", "The dispersion's lines are in the reciprocal axes of the conventional cell, and run from Γ up to the wave that doubles the primitive cell. A point with * is interpolated, which is least sure for the lowest branches, and can make a real mode imaginary, or an imaginary one real. At ζ = 0 the longitudinal modes have their shift for that direction."]}, "run_times": {"this_property": ["r²SCAN+rVV10 single point, 2 runs (8 atoms): 42 s (256 k-points) and 50 s (392 k-points) on 4 vCPUs (AMD EPYC).", "r²SCAN+rVV10 single point, 65 runs: from 19 s (8 atoms, 256 k-points) to 8.8 min (64 atoms, 49 k-points) on 16 vCPUs, summing to 87 min.", "r²SCAN DFPT permittivity and Born charges with their ground state (8 atoms, 5×5×5 k-mesh, 7×7×7 k-mesh for the density and further k-points of its own for the field's response): 1.9 min on 16 vCPUs (AMD EPYC).", "phonopy, phonon spectrum and thermal properties from given force constants (8 atoms): 5 s on 4 vCPUs (AMD EPYC).", "phonopy, phonon spectrum and thermal properties from given force constants (8 atoms): 15 s on 1 vCPU (Intel Xeon).", "phonopy, phonon density of states from given force constants (8 atoms): 7 s on 1 vCPU (Intel Xeon).", "phonopy, phonon dispersion from given force constants (8 atoms): 1 s on 1 vCPU (Intel Xeon).", "Together these used 24 vCPU-hours."]}}